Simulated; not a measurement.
{"formula": "Rb2PdBr6", "space_group": "Fm-3m", "property": "phonon spectrum", "method": {"name": "harmonic phonons by finite displacements in r²SCAN+rVV10", "program": "The DFT code for the forces and phonopy 4.13 for the interpolation, with our own scripts for the force constants and sums", "known_error": "In our tests of r²SCAN on insulators without moments, the highest optical frequency at Γ, without any longitudinal shift, was typically 1.3% from the measured one (91 crystals) and the entropy at 298 K 1.2% (62), with nine in ten within about 6 and 4%, but one soft polar mode was 30% too low."}, "notes": ["The force constants are from frozen waves at 3 distinct wavevectors, on a superlattice that is at least 14 Å across.", "The LO–TO splitting is from Born charges and ε∞ found by perturbation theory with r²SCAN.", "The optical frequencies at Γ are without the shift of the longitudinal modes.", "The sums over the modes are given whether or not the crystal survives to each temperature, and leave out anharmonicity and thermal expansion.", "An instability between the calculated wavevectors could be missed, as could a weak one to a uniform strain.", "The Debye temperature is that of a Debye spectrum with the same mean frequency, and can lie far from the usual one, which rests on the sound waves.", "The dispersion's lines are in the reciprocal axes of the conventional cell, and run from Γ up to the wave that doubles the primitive cell. A point with * is interpolated, which is least sure for the lowest branches, and can make a real mode imaginary. At ζ = 0 the longitudinal modes have their shift for that direction."], "caution": "The crystal's structure or ground state is in some doubt; see the notes after the results.", "values": {"has_imaginary_modes": false, "highest_frequency_cm-1": 262, "optical_frequencies_at_gamma_cm-1": [29, 29, 29, 58, 58, 58, 66, 66, 66, 85, 85, 85, 108, 108, 108, 122, 122, 122, 170, 170, 195, 258, 258, 258], "highest_longitudinal_frequency_at_gamma_cm-1": 262, "frequencies_at_zone_boundary_cm-1": {"L": [27, 27, 37, 37, 42, 58, 63, 63, 64, 64, 66, 71, 78, 90, 90, 101, 102, 102, 116, 116, 129, 172, 172, 191, 247, 247, 262], "X": [31, 41, 41, 43, 43, 56, 60, 64, 64, 67, 67, 78, 84, 89, 89, 96, 96, 105, 120, 120, 121, 170, 175, 190, 245, 251, 251]}, "dispersion_cm-1": {"(ζ, 0, 0)": {"ζ = 0": [0, 0, 0, 29, 29, 29, 58, 58, 58, 66, 66, 79, 85, 85, 85, 108, 108, 108, 122, 122, 123, 170, 170, 195, 258, 258, 262], "ζ = 1/2*": [25, 25, 30, 38, 40, 40, 59, 60, 60, 67, 67, 78, 85, 86, 86, 103, 103, 106, 121, 121, 121, 170, 173, 193, 254, 255, 255], "ζ = 1": [31, 41, 41, 43, 43, 56, 60, 64, 64, 67, 67, 78, 84, 89, 89, 96, 96, 105, 120, 120, 121, 170, 175, 190, 245, 251, 251]}, "(ζ, ζ, 0)": {"ζ = 0": [0, 0, 0, 29, 29, 29, 58, 58, 58, 66, 66, 79, 85, 85, 85, 108, 108, 108, 122, 122, 123, 170, 170, 195, 258, 258, 262], "ζ = 1/2*": [26, 35, 38, 40, 42, 49, 58, 65, 65, 66, 68, 71, 83, 85, 91, 101, 102, 103, 116, 121, 124, 172, 172, 191, 247, 251, 257], "ζ = 1": [31, 41, 41, 43, 43, 56, 60, 64, 64, 67, 67, 78, 84, 89, 89, 96, 96, 105, 120, 120, 121, 170, 175, 190, 245, 251, 251]}, "(ζ, ζ, ζ)": {"ζ = 0": [0, 0, 0, 29, 29, 29, 58, 58, 58, 66, 66, 79, 85, 85, 85, 108, 108, 108, 122, 122, 123, 170, 170, 195, 258, 258, 262], "ζ = 1/4*": [18, 18, 35, 35, 36, 38, 58, 58, 61, 66, 66, 76, 82, 87, 87, 105, 105, 105, 119, 119, 126, 171, 171, 193, 253, 253, 262], "ζ = 1/2": [27, 27, 37, 37, 42, 58, 63, 63, 64, 64, 66, 71, 78, 90, 90, 101, 102, 102, 116, 116, 129, 172, 172, 191, 247, 247, 262]}}, "density_of_states": {"bin_width_cm-1": 20, "percent_of_modes": [1, 12, 13, 19, 14, 14, 5, 0, 7, 4, 0, 0, 10, 1]}, "mean_frequency_cm-1": 105, "mean_frequency_by_element_cm-1": {"Rb": 64, "Pd": 196, "Br": 104}, "debye_temperature_of_the_mean_frequency_K": 202, "widest_gap_cm-1": 50, "branch_groups": [{"branches": 18, "range_cm-1": [0, 108], "kinetic_energy_percent": {"Br": 64, "Rb": 33}}, {"branches": 3, "range_cm-1": [116, 129], "kinetic_energy_percent": {"Br": 88, "Pd": 11}}, {"branches": 2, "range_cm-1": [170, 175], "kinetic_energy_percent": {"Br": 100}}, {"branches": 1, "range_cm-1": [190, 195], "kinetic_energy_percent": {"Br": 100}}, {"branches": 3, "range_cm-1": [245, 262], "kinetic_energy_percent": {"Pd": 69, "Br": 31}}], "zero_point_energy_meV_per_atom": 19.5, "vibrational_free_energy_meV_per_atom": {"50 K": 18, "100 K": 9, "200 K": -23, "298 K": -66, "600 K": -243, "1000 K": -538}, "vibrational_entropy_J_per_K_mol_atoms": {"50 K": 10.3, "100 K": 22.3, "200 K": 37.6, "298 K": 47.1, "600 K": 64.3, "1000 K": 76.9}, "isochoric_heat_capacity_J_per_K_mol_atoms": {"50 K": 13.9, "100 K": 20.2, "200 K": 23.4, "298 K": 24.2, "600 K": 24.8, "1000 K": 24.9}, "isochoric_specific_heat_at_298_K_J_per_g_K": 0.288, "mean_on_site_force_constant_N_per_m": {"Rb": 21, "Pd": 287, "Br": 67}, "rms_displacement_along_one_axis_at_298_K_Å": {"Rb": 0.171, "Pd": 0.118, "Br": 0.165}, "rms_displacement_along_one_axis_at_0_K_Å": {"Rb": 0.058, "Pd": 0.038, "Br": 0.054}}, "structure": {"cell": {"a": 10.308}, "sites": [["Rb", "8c", 0.25, 0.25, 0.25], ["Pd", "4a", 0, 0, 0], ["Br", "24e", 0.241, 0, 0]], "relaxed_in": "r²SCAN+rVV10", "starting_structure": "a calculated one from the Materials Project"}, "ground_state": {"method": "r²SCAN+rVV10", "program": "dft", "energy_above_hull_meV_per_atom": 0, "magnetic_order": "none"}, "notes_on_the_results": {"notes": ["The zone's boundary is listed only where a wave doubles the cell. The softest mode there has 69% of its kinetic energy on Br, 15% on Rb and 15% on Pd, and moves the atoms mostly across the wavevector.", "The remaining notes are on the crystal's structure and ground state.", "In our tests on compounds of Rh, Ir, Pd, Pt or Au with oxygen or a halogen, so narrow a gap in r²SCAN+rVV10 was typically 45 to 65% narrower than HSE06's, which may itself be too wide."]}, "run_times": {"this_property": ["r²SCAN+rVV10 single point (9 atoms, 6×6×6 k-mesh): 11 s on 4 vCPUs (AMD EPYC).", "r²SCAN+rVV10 single point, 11 runs: from 14 s (9 atoms, 6×6×6 k-mesh) to 36 s (18 atoms, 108 k-points) on 16 vCPUs (AMD EPYC), summing to 4.4 min.", "r²SCAN DFPT permittivity and Born charges with their ground state (9 atoms, 5×5×5 k-mesh, further k-points of its own for the field's response): 14 s on 16 vCPUs (AMD EPYC).", "phonopy, phonon spectrum and thermal properties from given force constants (9 atoms): 2 s on 4 vCPUs (AMD EPYC).", "phonopy, phonon density of states from given force constants (9 atoms): 2 s on 4 vCPUs (AMD EPYC).", "phonopy, phonon dispersion from given force constants (9 atoms): 2 s on 4 vCPUs (AMD EPYC).", "Together these used 75 vCPU-minutes."]}}